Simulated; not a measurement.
{"formula": "BiS2", "space_group": "C2/m", "property": "Seebeck coefficient against doping and temperature", "of": {"carriers": "electrons"}, "method": {"name": "Boltzmann equation at a constant relaxation time, on HSE06's bands with spin–orbit coupling, as our own script fitted them to its levels and r²SCAN's", "program": "The DFT code and BoltzTraP2 26.3.1", "known_error": "In our tests on 16 doped crystals with gaps under 1 eV in r²SCAN, it missed 66 measured coefficients by 20 μV/K in the median, and nine in ten by under 70."}, "notes": ["BoltzTraP2 interpolated the bands from 436 k-points that symmetry leaves distinct, and misses further points near the edges by about 1 meV.", "Each mass is that of one parabolic band with as many electrons and the same conductivity or Seebeck coefficient.", "The values without an axis are for grains of all orientations side by side. In so low a symmetry the axes are the conductivity's principal ones, which are found anew at each doping and temperature.", "While one sign of carrier conducts, the coefficient depends on how the relaxation time changes with energy, and not on its length. The second set of values has scattering in proportion to the density of states, which in doped crystals missed measurements by more, nearly always falling short, and sometimes had the wrong sign.", "Doping only moves the Fermi level in the static crystal's bands, which is crude at 10²¹ per cm³. Phonon drag and polarons are left out, and whether the crystal can be so doped or so heated isn't calculated.", "The remaining notes are on the crystal's structure and ground state.", "Without spin–orbit coupling, the gap in r²SCAN+rVV10 of a compound of Pb, Bi or Po can be far wider than the real one, as it is in PbTe and Bi₂Te₃.", "With spin–orbit coupling a gap in r²SCAN+rVV10 is usually too narrow, so it needn't be nearer the real one than the gap without."], "caution": "Some of these results are doubtful; see the notes after them.", "values": {"net_doping_per_cm3": [1e+18, 1e+19, 1e+20, 1e+21], "seebeck_coefficient_microvolt_per_K": {"300 K": [-407, -222, -104, -45], "600 K": [-555, -361, -196, -79], "900 K": [-632, -444, -259, -106]}, "seebeck_coefficient_with_scattering_by_density_of_states_microvolt_per_K": {"300 K": [-325, -140, -11, -8], "600 K": [-438, -244, -76, -17], "900 K": [-515, -321, -139, -32]}, "seebeck_coefficient_by_axis_microvolt_per_K": {"best conducting": {"300 K": [-413, -228, -107, -33], "600 K": [-554, -359, -189, -61], "900 K": [-624, -432, -245, -86]}, "second": {"300 K": [-395, -209, -93, -65], "600 K": [-554, -362, -208, -109], "900 K": [-645, -466, -285, -137]}, "third": {"300 K": [-389, -202, -97, -74], "600 K": [-570, -380, -237, -107], "900 K": [-668, -486, -304, -133]}}, "conductivity_over_relaxation_time_1e18_per_ohm_m_s": {"300 K": [0.073, 0.7, 5.1, 30], "600 K": [0.05, 0.49, 4.2, 27], "900 K": [0.037, 0.37, 3.4, 24]}, "conductivity_over_relaxation_time_by_axis_1e18_per_ohm_m_s": {"best conducting": {"300 K": [0.15, 1.4, 11, 57], "600 K": [0.11, 1.0, 9.1, 50], "900 K": [0.077, 0.76, 7.0, 43]}, "second": {"300 K": [0.055, 0.51, 3.2, 24], "600 K": [0.035, 0.34, 2.8, 23], "900 K": [0.027, 0.27, 2.5, 21]}, "third": {"300 K": [0.014, 0.13, 0.71, 8.4], "600 K": [0.009, 0.088, 0.75, 7.7], "900 K": [0.0078, 0.077, 0.74, 7.0]}}, "undoped_seebeck_coefficient_microvolt_per_K": {"600 K": 129, "900 K": 132}, "undoped_seebeck_coefficient_with_scattering_by_density_of_states_microvolt_per_K": {"600 K": -482, "900 K": -260}, "undoped_seebeck_coefficient_by_axis_microvolt_per_K": {"best conducting": {"600 K": -217, "900 K": -107}, "second": {"600 K": 557, "900 K": 419}, "third": {"600 K": 550, "900 K": 332}}, "undoped_conductivity_over_relaxation_time_1e18_per_ohm_m_s": {"600 K": 4.6e-05, "900 K": 0.005}, "undoped_conductivity_over_relaxation_time_by_axis_1e18_per_ohm_m_s": {"best conducting": {"600 K": 7.6e-05, "900 K": 0.008}, "second": {"600 K": 4.9e-05, "900 K": 0.0057}, "third": {"600 K": 1.3e-05, "900 K": 0.0014}}, "undoped_carriers_of_each_sign_per_cm3": {"600 K": 430000000000000.0, "900 K": 6e+16}, "fermi_level_above_the_conduction_band_bottom_eV": {"300 K": [-0.06, 0.01, 0.11, 0.29], "600 K": [-0.19, -0.07, 0.07, 0.27], "900 K": [-0.36, -0.18, 0.0, 0.25]}, "conductivity_mass_in_electron_masses": {"300 K": [0.38, 0.41, 0.55, 0.95], "600 K": [0.56, 0.57, 0.67, 1.1], "900 K": [0.76, 0.77, 0.83, 1.2]}, "seebeck_mass_in_electron_masses": {"300 K": [0.51, 0.54, 0.81, 1.5], "600 K": [0.8, 0.83, 1.0, 1.4], "900 K": [1.0, 1.1, 1.1, 1.3]}, "highest_power_factor_over_relaxation_time_1e10_W_per_m_K2_s": {"300 K": 7.8, "600 K": 21, "900 K": 31}, "doping_at_that_power_factor_per_cm3": {"300 K": 5e+20, "600 K": 4e+20, "900 K": 5e+20}, "seebeck_coefficient_at_that_power_factor_microvolt_per_K": {"300 K": -66, "600 K": -121, "900 K": -154}, "with_a_coefficient_of_at_least_100_microvolt_per_K": {"highest_power_factor_over_relaxation_time_1e10_W_per_m_K2_s": {"300 K": 5.6}, "doping_at_that_power_factor_per_cm3": {"300 K": 1e+20}, "seebeck_coefficient_at_that_power_factor_microvolt_per_K": {"300 K": -100}}, "gap_of_these_bands_eV": 1.23}, "structure": {"cell": {"a": 15.835, "b": 4.021, "c": 11.404, "beta": 127.47}, "sites": [["Bi", "4i", 0.1053, 0, 0.3844], ["Bi", "4i", 0.203, 0, 0.1047], ["S", "4i", 0.1565, 0, 0.841], ["S", "4i", 0.2866, 0, 0.6509], ["S", "4i", 0.4229, 0, 0.4653], ["S", "4i", 0.4642, 0, 0.052]], "relaxed_in": "r²SCAN+rVV10", "starting_structure": "a calculated one from the Materials Project"}, "ground_state": {"method": "r²SCAN+rVV10", "program": "dft", "energy_above_hull_meV_per_atom": 11, "magnetic_order": "none"}, "notes_on_the_results": {"notes": ["The bands are r²SCAN's, corrected by a fit to HSE06's own levels at 41 k-points. Near the edges the fit misses a point that is left out of it by about 4 meV, on average.", "The bands have a gap of 1.23 eV, against a gap of 0.92 eV in r²SCAN with spin–orbit coupling.", "Within 0.3 eV of their bottom, the conduction bands have minima at Γ (one valley) and at a point near k = (0.93, 0.26, −0.63) (2 valleys, 0.20 eV higher). Here k is in the reciprocal axes of the conventional cell. Valleys with a barrier of under 15 meV between them count as one.", "The undoped values hang on the gap, and the coefficient above all on the assumption that electrons and holes have the same relaxation time. At 600 and 900 K the two sets disagree even in its sign, so the bands alone don't settle it. At 600 and 900 K they hold only for a perfect crystal, since a real one's defects can outnumber so few carriers. At 600 K the coefficient can be tens of μV/K off, since the sums count no state over 18 kT from the Fermi level. At 300 K the gap is too wide for the sums to give them.", "The highest power factor is sought among the dopings of 10¹⁷ to 10²¹ per cm³ that give the coefficient the carriers' own sign, and leave the Fermi level within 0.5 eV of the gap. At 300 K its coefficient is under 100 μV/K in size, so the carriers' own conduction of heat would leave a poor thermoelectric."]}, "run_times": {"this_property": ["r²SCAN single point, 2 runs (12 atoms): 10 s (40 k-points) and 14 s (135 k-points) on 4 vCPUs.", "r²SCAN single point with band energies, 3 runs (12 atoms, 40 k-points): from 8 s (bands at 63 k-points) to 10 s (bands at 68 k-points) on 16 vCPUs (Intel Xeon), summing to 28 s.", "r²SCAN single point with band energies (12 atoms, 40 k-points, bands at 26 k-points): 11 s on 4 vCPUs (AMD EPYC).", "r²SCAN+SOC single point with band energies, 9 runs (12 atoms, 40 k-points): from 18 s (bands at 11 k-points) to 2.6 min (bands at 88 k-points) on 16 vCPUs, summing to 12 min.", "Gaussian-process model of a hybrid's correction to the bands, 3 runs: 2 to 3 s each on 4 vCPUs (AMD EPYC), summing to 8 s.", "HSE06+SOC single point with band energies, 2 runs (12 atoms, 24 k-points, light settings): 9.5 min (bands at 18 k-points) and 16 min (bands at 12 k-points) on 16 vCPUs.", "BoltzTraP2, band interpolation and Boltzmann transport (12 atoms, 9 bands, 436 irreducible k-points): 8 s on 4 vCPUs (AMD EPYC).", "BoltzTraP2, band interpolation and search for valleys (12 atoms, 9 bands, 436 irreducible k-points): 6 s on 4 vCPUs (AMD EPYC).", "Together these used 10 vCPU-hours."]}}